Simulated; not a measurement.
{"formula": "MgAl2Ge2", "space_group": "P-3m1", "property": "plasma frequency and Fermi velocity", "method": {"name": "r²SCAN", "program": "The DFT code and BoltzTraP2 26.3.1", "known_error": "In our tests on 28 metals, its plasma frequencies missed the measured ones by 13% in the median and were mostly too high, most of all in the magnets Fe and FeSn, at 1.7 and 2.6 times the measured."}, "notes": ["BoltzTraP2 interpolated the bands from 656 irreducible k-points. The sums over the Fermi surface are at 300 K, without spin–orbit coupling. The plasma frequency is Drude's, unscreened. All electrons are taken to have one mean free path λ, which isn't calculated. Correlations that make electrons heavier are left out."], "caution": "Some of these results are doubtful; see the notes after them.", "values": {"plasma_frequency_eV": 1.23, "rms_fermi_velocity_1e5_m_per_s": 3.53, "resistivity_times_mean_free_path_1e-16_ohm_m2": 125, "lowest_plasma_frequency_eV": 1.15, "highest_plasma_frequency_eV": 1.38, "resistivity_times_mean_free_path_along_best_axis_1e-16_ohm_m2": 97.8, "resistivity_times_mean_free_path_along_worst_axis_1e-16_ohm_m2": 146}, "structure": {"cell": {"a": 4.094, "c": 6.77}, "sites": [["Mg", "1a", 0, 0, 0], ["Al", "2d", "1/3", "2/3", 0.368], ["Ge", "2d", "1/3", "2/3", 0.7571]], "relaxed_in": "r²SCAN", "starting_structure": "a calculated one from the Materials Project"}, "ground_state": {"method": "r²SCAN", "program": "dft", "energy_above_hull_meV_per_atom": 0, "magnetic_order": "none"}, "notes_on_the_results": {"notes": ["The plasma frequency is 1.15 eV in the ab plane and 1.38 along c, with a root mean square of 1.23. On their own k-mesh, these sums have 0.091 states per eV and atom at the Fermi level.", "The resistivity times λ is 146 × 10⁻¹⁶ Ω m² in the ab plane and 97.8 along c, with a harmonic mean of 125.", "In this method it has few carriers, whose number rests on a slight overlap of the bands, so these figures are only rough."]}, "run_times": {"this_property": ["r²SCAN single point with band energies, 4 runs (5 atoms, 576 k-points): from 9 s (bands at 94 k-points) to 17 s (bands at 320 k-points) on 4 vCPUs, summing to 48 s.", "r²SCAN single point with band energies (5 atoms, 576 k-points, bands at 656 k-points): 4 s on 16 vCPUs (AMD EPYC).", "BoltzTraP2, band interpolation and Boltzmann transport, 3 runs (5 atoms): from 5 s (4 bands, 94 irreducible k-points) to 10 s (5 bands, 656 irreducible k-points) on 4 vCPUs (AMD EPYC), summing to 24 s.", "Together these used 5.9 vCPU-minutes."]}}